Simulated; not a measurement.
{"formula": "NaSbS2", "space_group": "C2/c", "property": "an insulator's quasiparticle gap, as photoemission measures it", "method": {"name": "G₀W₀, starting from the crystal as relaxed in r²SCAN", "program": "dft", "settings": {"start": "HSE06"}, "as_run": ["G₀W₀ from HSE06, by the DFT code, on the structure that r²SCAN relaxed in the DFT code, with the screening's full dependence on frequency and without spin–orbit coupling or phonons."], "by_quantity": ["band gap, least direct gap: G₀W₀ from HSE06"], "in_general": "One step of many-body perturbation theory corrects a starting functional's band edges for screened exchange and correlation. Excitons, phonons and spin–orbit coupling, which usually lower absorption edges, are left out. Started from r²SCAN it averaged 0.1 eV above 24 simple solids' measured gaps, and started from HSE06 0.3, scattering by 0.2. From r²SCAN, shallow filled d levels left gaps too narrow, by 1.4 eV in CuCl and 0.5 in ZnO, probably partly because our basis is incomplete. The DFT code calculates the quasiparticle levels. Our own scripts extrapolate them in plane waves and k-points, interpolate the corrections onto the crystal's denser bands, and for heavy atoms may estimate spin–orbit coupling from its effect in r²SCAN.", "caveats": ["It was published in P-1, but has C2/c within 0.1 Å."]}, "notes": ["G₀W₀ from HSE06, by the DFT code, on the structure that r²SCAN relaxed in the DFT code, with the screening's full dependence on frequency and without spin–orbit coupling or phonons."], "values": {"band_gap_by_G₀W₀_from_HSE06_in_eV": 2.14, "least_direct_gap_by_G₀W₀_from_HSE06_in_eV": 2.14, "excess_of_the_least_direct_gap_over_the_band_gap_by_G₀W₀_from_HSE06_in_eV": 0}, "structure": {"cell": {"a": 8.285, "b": 8.328, "c": 6.863, "beta": 124.58}, "sites": [["Na", "4e", 0, 0.1343, 0.25], ["Sb", "4e", 0, 0.6015, 0.25], ["S", "8f", 0.2213, 0.4114, 0.2407]], "relaxed_in": "r²SCAN", "starting_structure": "a measured one from the Crystallography Open Database"}, "notes_on_the_results": {"notes": ["Band gap by G₀W₀: 2.14 eV, direct, at the zone-boundary point k = (0, 1, 0). Other k-points, in another valley or along a flat band, lie so near an edge in energy that whether the gap is direct is too close to tell. Taken at face value, the conduction band is 0.01 eV higher at a point near k = (0.95, 0, −0.54) than at the zone-boundary point k = (0, 1, 0). In r²SCAN the conduction-band bottom is at a point near k = (0.95, 0, −0.56), where G₀W₀'s band is too near its own bottom to tell which is lower. Here k is in the reciprocal axes of the conventional cell.", "In HSE06, G₀W₀'s two edge states lie 1.59 eV apart. With bare exact exchange in place of HSE06's exchange and correlation they would lie 6.1 eV apart, so screening takes back 3.9 eV. The quasiparticles' weights Z are 0.78 at the top and 0.80 at the bottom.", "Convergence: 72 k-points, with the screening and the empty bands cut off at 100 eV, give an unconverged 1.99 eV. Extrapolating the mesh, from 36 and 72 points, changes that by −0.01 eV. Extrapolating the basis, by runs with harder PAW files and cutoffs of up to 260 eV on a coarser mesh, from r²SCAN, and by a remainder that is fitted to higher cutoffs in small cells, changes it by +0.15 eV. The numerical error is about ±0.06 eV, mostly from the basis.", "Spin–orbit coupling narrows r²SCAN's gap by 0.05 eV."], "on_the_method": {"caveats": ["The numerical error is about ±0.06 eV, mostly from the basis."], "uncertainty_of_the_calculation": {"band gap": "0.06 eV"}}}, "run_times": {"this_calculation": ["G₀W₀@HSE06 quasiparticle energies with their ground state (8 atoms, 36 k-points, 479 bands, 100 eV screening cutoff): 48 s on 16 vCPUs (AMD EPYC).", "G₀W₀@HSE06 quasiparticle energies with their ground state (8 atoms, 72 k-points, 479 bands, 100 eV screening cutoff): 54 s on 60 vCPUs (AMD EPYC).", "G₀W₀@r²SCAN quasiparticle energies with their ground state, 3 runs (8 atoms, 4 k-points): from 13 s (479 bands, 100 eV screening cutoff) to 25 s (980 bands, 165 eV screening cutoff) on 4 vCPUs (AMD EPYC), summing to 55 s.", "G₀W₀@r²SCAN quasiparticle energies with their ground state (8 atoms, 4 k-points, 1,898 bands, 260 eV screening cutoff): 27 s on 16 vCPUs (AMD EPYC).", "r²SCAN single point with band energies, 2 runs (8 atoms, 4×4×4 k-mesh): 10 s (bands at 1 k-point) and 19 s (bands at 49 k-points) on 4 vCPUs (Intel Xeon).", "r²SCAN+SOC single point with band energies (8 atoms, 4×4×4 k-mesh, with a search for the band edges over many further k-points): 23 s on 16 vCPUs (AMD EPYC).", "Together these used 86 vCPU-minutes."]}}